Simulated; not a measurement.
{"formula": "Pd2Pt5Al", "space_group": "Pbam", "property": "orbital make-up of the electronic states", "method": {"name": "r²SCAN, with Löwdin's projections of the states", "program": "our DFT code", "known_error": "In our tests on 61 crystals, our DFT code and VASP agreed within 0.05 eV on a centre and 1 point on a share nine times in ten, but another choice of orbitals often changes a share by 10 to 60% of itself, and typically moves a centre by 0.1 eV, or by 0.3 for an early metal's d and 0.7 for a metal's p."}, "notes": ["Our DFT code projects the states on free atoms' orbitals, made orthogonal by Löwdin's method, and our own script averages over energy, so counts and shares are approximate.", "A shell's centre is the mean energy of the middle 80% of its filled states, over all its element's atoms, and its marks are the means around their 10% and 90% points. Its count includes its share of the bonds, so a formally empty shell has one too.", "Energies are from the Fermi level, and states are counted down to −12 eV, or −17 for Al 3p. A shell may have gaps between its marks, so its centre is a mean and needn't be a level. Weight in a distant band can pull a mark far out, and the centre too.", "Densities of states are of both spins, and are converged to about 5%, except beside narrow peaks and in dips. Those at the Fermi level are averaged over about 0.1 eV, so beside a steep edge they take in its tail.", "The rest of the states lies in shells that aren't named, such as most elements' outer s, or in no orbital, as between the atoms. Most metals' empty p shells aren't projected on, so their neighbours' counts and shares take in part of that weight.", "These states are calculated without spin–orbit coupling, which would split Pt 5d."], "values": {"filled_shells": {"Pd 4d": {"electrons_per_atom": 9.2, "centre_eV": -3.06, "lower_mark_eV": -5.6, "upper_mark_eV": -0.8}, "Pt 5d": {"electrons_per_atom": 9.0, "centre_eV": -3.27, "lower_mark_eV": -5.8, "upper_mark_eV": -0.7}, "Al 3p": {"electrons_per_atom": 2.1, "centre_eV": -4.65, "lower_mark_eV": -7.2, "upper_mark_eV": -1.5}}, "states_at_the_fermi_level_per_eV_per_atom": 1.14, "mean_states_per_eV_per_atom_in_ranges_from_the_fermi_level": {"−1.5 to 0 eV": 1.19, "−0.3 to 0 eV": 1.22, "0 to 0.3 eV": 0.74, "0 to 1.5 eV": 0.43}, "shares_at_the_fermi_level_percent": {"Pt 5d": 66, "Pd 4d": 28, "Al 3p": 1, "the rest": 5}, "states_at_the_fermi_level_per_eV_per_atom_of_its_element": {"Pd 4d": 1.28, "Pt 5d": 1.19, "Al 3p": 0.12}}, "structure": {"cell": {"a": 5.485, "b": 11.078, "c": 3.927}, "sites": [["Pd", "4g", 0.246, 0.3781, 0], ["Pt", "2b", 0, 0, 0.5], ["Pt", "4g", 0.2501, 0.1229, 0], ["Pt", "4h", 0.0039, 0.7427, 0.5], ["Al", "2d", 0, 0.5, 0.5]], "relaxed_in": "r²SCAN", "starting_structure": "a calculated one from the Alexandria database"}, "ground_state": {"method": "r²SCAN", "program": "our DFT code", "energy_above_hull_meV_per_atom": 27, "magnetic_order": "none"}, "notes_on_the_results": {"notes": ["Within 1.5 eV of the Fermi level the density of states, per eV and atom and averaged over about 0.1 eV, is highest (1.31) at the lower end of that range. Within 1.5 eV of the Fermi level it is lowest (0.27) at +1.40 eV.", "The remaining notes are on the crystal's structure and ground state.", "The crystal lies 27 meV per atom above another structure of this formula, one built by analogy with a form of Pd₂Pt₅Zn, in space group I4/mmm."]}, "run_times": {"this_property": ["Our DFT code, r²SCAN single point with density of states (16 atoms, 252 k-points, 1,224-point k-mesh for the density of states): 30 s on 16 vCPUs (AMD EPYC)."]}}